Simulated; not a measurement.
{"series": "Si in the voids of amorphous Ti–Si–N with 43 to 50% N", "what_changes": "the share of Si", "about": "These values are gathered from the members' own records, and the series may have further members that aren't given here. A pair of members is compared in the methods that have both. The methods disagree on it if two put it in opposite orders, each by more than any stated margin, and it's otherwise too close to tell if one is within that margin. Signs are counted likewise. A percentage is null where the mean size is within the margin. Agreement between methods doesn't show that they're right.", "quantities": [{"quantity": "the mean solution energy of an extra atom that was put into a void, against its element, in eV", "methods_and_checks": ["Plane-wave PAW DFT, on paths that a learned potential proposed, in cells of 100 to 120 atoms that learned potentials quenched. The other methods are single points on them, and PBEsol's and RPBE's are scaled to their own volumes. This missed its check. It rests on three loose measurements of Cu's activation energy, with a mark of 25% on average. The last probably includes the energy of solution, and our mean top over the element is 58% under it. We found no value that we could use for amorphous Ta–N, Ta–Si–N, Ti–Si–N, W–N or a carbide. In 32 scored cases in metallic glasses the same barrier was on average 53% off, and too low in all. So these single hops' barriers and rates shouldn't be taken for those of long-range diffusion. No solution energy was checked. Sites differ, so in nitrides and carbides a case's mean solution energy has a standard error of about 0.24 eV (34% of its typical size), and its mean barrier one of 0.23 eV (18%). In other hosts those are 0.16 eV (26%) and 0.18 eV (16%)."], "members": [{"member": "amorphous TiN", "note": "In 1 of 4 places it took a host atom's site. Its record has doubts on 1 of 4 places.", "r²SCAN": 0.62, "PBEsol": 0.1, "RPBE": 0.71}, {"member": "amorphous Ti₄₂Si₈N₅₀", "note": "In 1 of 6 places it took a host atom's site. Its record has doubts on 1 of 6 places.", "r²SCAN": 0.38, "PBEsol": 0.05, "RPBE": 0.53}, {"member": "amorphous Ti₃₅Si₂₂N₄₃"}]}, {"quantity": "the mean barrier of the lowest single hop that was found from where it came to rest, in eV", "methods_and_checks": ["Plane-wave PAW DFT, on paths that a learned potential proposed, in cells of 100 to 120 atoms that learned potentials quenched. The other methods are single points on them, and PBEsol's and RPBE's are scaled to their own volumes. This missed its check. It rests on three loose measurements of Cu's activation energy, with a mark of 25% on average. The last probably includes the energy of solution, and our mean top over the element is 58% under it. We found no value that we could use for amorphous Ta–N, Ta–Si–N, Ti–Si–N, W–N or a carbide. In 32 scored cases in metallic glasses the same barrier was on average 53% off, and too low in all. So these single hops' barriers and rates shouldn't be taken for those of long-range diffusion. No solution energy was checked. Sites differ, so in nitrides and carbides a case's mean solution energy has a standard error of about 0.24 eV (34% of its typical size), and its mean barrier one of 0.23 eV (18%). In other hosts those are 0.16 eV (26%) and 0.18 eV (16%)."], "members": [{"member": "amorphous TiN", "note": "In 1 of 4 places it took a host atom's site. Its record has doubts on 1 of 4 places.", "r²SCAN": 1.92, "PBEsol": 1.98, "RPBE": 1.69}, {"member": "amorphous Ti₄₂Si₈N₅₀", "note": "In 1 of 6 places it took a host atom's site. Its record has doubts on 1 of 6 places.", "r²SCAN": 1.14, "PBEsol": 0.93, "RPBE": 0.97}, {"member": "amorphous Ti₃₅Si₂₂N₄₃"}]}, {"quantity": "the mean energy at that hop's top, against the guest's element, in eV", "methods_and_checks": ["Plane-wave PAW DFT, on paths that a learned potential proposed, in cells of 100 to 120 atoms that learned potentials quenched. The other methods are single points on them, and PBEsol's and RPBE's are scaled to their own volumes. This missed its check. It rests on three loose measurements of Cu's activation energy, with a mark of 25% on average. The last probably includes the energy of solution, and our mean top over the element is 58% under it. We found no value that we could use for amorphous Ta–N, Ta–Si–N, Ti–Si–N, W–N or a carbide. In 32 scored cases in metallic glasses the same barrier was on average 53% off, and too low in all. So these single hops' barriers and rates shouldn't be taken for those of long-range diffusion. No solution energy was checked. Sites differ, so in nitrides and carbides a case's mean solution energy has a standard error of about 0.24 eV (34% of its typical size), and its mean barrier one of 0.23 eV (18%). In other hosts those are 0.16 eV (26%) and 0.18 eV (16%)."], "members": [{"member": "amorphous TiN", "note": "In 1 of 4 places it took a host atom's site. Its record has doubts on 1 of 4 places.", "r²SCAN": 2.54, "PBEsol": 2.08, "RPBE": 2.4}, {"member": "amorphous Ti₄₂Si₈N₅₀", "note": "In 1 of 6 places it took a host atom's site. Its record has doubts on 1 of 6 places.", "r²SCAN": 1.53, "PBEsol": 0.97, "RPBE": 1.5}, {"member": "amorphous Ti₃₅Si₂₂N₄₃"}]}]}